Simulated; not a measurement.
{"material": "amorphous SiO₂/largely crystalline HfO₂ with an oxide layer of 75% Ho and 25% U", "family": "dipole layers between amorphous silica and largely crystalline hafnia", "design": {"dopant": "U", "codopant": "Ho", "share": 75}, "added_cations_1e14_per_cm2": {"Ho": 5.44, "U": 1.81}, "method": "Learned potentials made this structure. NEP89 quenched the two films, and PET-MAD relaxed them, and then, with every mass set to 25 u, melted the middle of the stack at 5000 K, held it at 3200 K for 4.5 ps, cooled it to 1400 K in 9 ps and then to 100 K, and relaxed it. r²SCAN in our DFT code at 500 eV (PAW, Γ point, dipole correction) then relaxed it for up to 12 steps, towards 0.12 eV/Å. Atoms tagged 0 stayed where the potentials put them, and those tagged 2 moved as one body. The undoped stacks' and crystalline oxides' values were calculated beforehand in our DFT code, with the same PAW files. A threshold shift is the vacuum step of a blank, which is the same stack with a layer of HfO₂, less this stack's. The learned potential is poor for open 4f shells, so it melted Y in place of Ho, and only the DFT relaxation tells the two apart. There Ho is trivalent, with its 4f electrons held in the core, so their levels are left out of the gap.", "check_against_measurements": "This method missed its check: for six elements, differences between mean shifts were 0.32 V off, where 0.25 was allowed and predicting no change gives 0.44. That supports a large change's direction, and not its size. The other quantities are unchecked. No measured shift was compared for Ho. No measured shift was compared for U.", "limits": "There is no silicon channel, gate metal or fixed charge, and the layer was put at the interface by hand. The potentials have no explicit long-range electrostatics. PET-MAD's energies favour large dipoles more than r²SCAN's do, so it probably exaggerates differences between layers. The slab's free faces can set its gap. The melt's height is fixed by an assumed volume for each oxide, which the added thickness mostly repeats.", "note": "This is one small glass. Its step scatters from glass to glass by 0.6 to 1.2 V, depending on the layer, so only the mean of many is a prediction. A state's shares are as our DFT code divides it among the atoms, and another division would give other shares.", "caution": "Some of these results are doubtful; see the notes after them.", "zero_of_the_shifts": "The blank only adds HfO₂ to HfO₂, which should shift nothing, yet its vacuum step lies 0.26 ± 0.05 V from that of the stack with no layer, for an unknown cause. So the zero of these shifts is unsure by about that much, and those from the blank were mostly more negative than the measured ones. This layer's mean shift is negative from the blank and positive from the stack with no layer, so the calculation doesn't show which way it moves a threshold.", "threshold_shift_of_all_cells_V": {"mean": -0.225, "standard_error": 0.073, "cells": 126, "mean_from_the_stack_with_no_layer": 0.042}, "r2SCAN": {"vacuum_step_hafnia_less_silica_eV": -0.774, "slab_gap_eV": 1.54, "highest_filled_state_shares": {"Si": 0.03, "O": 0.94, "Hf": 0.0, "Ho": 0.02, "U": 0.01}, "lowest_empty_state_shares": {"Si": 0.0, "O": 0.1, "Hf": 0.0, "Ho": 0.0, "U": 0.9}, "threshold_shift_V": 0.378, "largest_force_left_eV_per_angstrom": 0.11, "dopants": {"Ho": {"effective_coordination_number": 5.42, "oxygen_bond_angstrom": 2.257, "share_of_its_oxygens_on_Si": 0.59, "share_of_its_oxygens_on_Hf": 0.44}, "U": {"effective_coordination_number": 3.8, "oxygen_bond_angstrom": 1.965, "share_of_its_oxygens_on_Si": 0.5, "share_of_its_oxygens_on_Hf": 0.2}}, "Si_O_Si_bridges": 36, "oxygens_on_one_Si": 25, "O_O_bonds": 0}, "structure_from_the_learned_potentials": {"cell_angstrom": [10.5, 10.5, 31.0], "elements": "Si O O Si Si Si Si O O Si Si O Si O O O O O O Si O O Si O O O O Si O Si O Si O O O O O O Si O O O Si O Si O Si Si O Si O Si Si O O Si O O O O O O O Si O Si O O O O O O O O O O Hf O O O O O O Hf Hf O Hf Hf Hf Hf O Hf O O Hf Hf Hf O O O O O O Hf Hf O O O O O O O Hf O O Hf O O O O O Hf O Hf O O O O O O O Hf O Hf O Hf Hf O O O Hf O Hf Hf O O Ho O Ho Ho Ho O U O O Ho O O O O O Ho O O O O U", "tags": "11100111110010101000110110011010100010101011100001110010100110110111010111121121121111111211121121112122112111212211122121112212122112112111221111111111111111111111111", "positions_angstrom": [[7.95, 9.0, 18.027], [3.241, 10.443, 12.39], [3.754, 7.28, 12.354], [3.596, 3.694, 6.887], [5.059, 10.08, 8.707], [8.876, 5.677, 15.799], [2.412, 6.393, 12.333], [6.685, 4.874, 19.725], [9.423, 9.832, 20.668], [1.088, 6.474, 16.709], [6.963, 6.134, 8.474], [6.933, 4.547, 8.765], [10.045, 0.3, 11.605], [4.485, 0.013, 5.496], [2.851, 2.449, 13.171], [4.47, 0.942, 8.01], [1.345, 7.209, 13.265], [0.477, 1.61, 8.154], [4.698, 9.013, 7.559], [1.615, 8.083, 7.346], [5.24, 8.649, 13.98], [10.268, 5.768, 9.571], [4.222, 6.594, 6.84], [3.656, 3.991, 11.019], [7.909, 3.724, 11.093], [10.227, 4.294, 7.496], [6.672, 10.283, 8.873], [5.505, 3.374, 16.046], [1.99, 0.092, 14.516], [5.058, 1.201, 6.493], [9.228, 5.46, 14.202], [3.952, 9.093, 6.095], [10.123, 0.144, 10.01], [4.401, 7.62, 5.559], [2.312, 8.982, 6.136], [0.42, 6.954, 7.273], [9.248, 6.706, 11.485], [8.428, 6.353, 7.772], [4.254, 3.026, 9.868], [5.656, 6.439, 7.582], [10.287, 9.336, 12.221], [4.059, 3.789, 8.434], [4.384, 0.417, 11.311], [3.661, 1.573, 10.441], [7.26, 3.294, 9.713], [4.502, 2.638, 6.043], [7.608, 0.792, 7.974], [0.862, 3.185, 7.971], [8.03, 2.126, 8.846], [7.278, 0.239, 12.765], [5.236, 3.965, 13.008], [0.824, 4.908, 10.445], [9.959, 5.845, 8.012], [2.048, 3.235, 6.87], [8.562, 0.876, 11.985], [10.395, 0.1, 8.408], [6.689, 6.948, 9.872], [1.39, 3.783, 9.397], [3.802, 5.15, 6.238], [4.591, 9.671, 10.229], [4.017, 3.59, 15.561], [8.996, 0.065, 7.545], [2.682, 4.972, 13.184], [2.147, 0.961, 13.149], [0.916, 9.347, 8.146], [3.715, 3.797, 12.639], [5.801, 2.646, 10.018], [0.748, 1.198, 12.326], [6.688, 1.162, 6.658], [1.924, 6.064, 10.842], [2.917, 7.122, 7.754], [7.427, 9.108, 12.625], [4.094, 10.242, 21.674], [9.965, 6.708, 16.372], [9.56, 9.343, 18.136], [6.763, 0.216, 25.504], [4.963, 6.727, 20.828], [8.044, 7.488, 18.748], [8.692, 5.993, 23.864], [5.235, 6.982, 18.584], [9.386, 0.826, 16.434], [9.957, 3.952, 23.122], [2.215, 9.476, 18.457], [9.266, 0.885, 19.277], [9.993, 7.844, 19.764], [4.611, 9.506, 19.317], [6.76, 5.971, 18.052], [2.755, 9.243, 20.448], [0.168, 2.372, 22.126], [5.29, 5.793, 24.373], [0.995, 8.419, 21.001], [5.553, 2.255, 22.567], [4.134, 9.049, 16.351], [3.603, 9.384, 24.332], [5.994, 10.121, 20.714], [10.373, 5.911, 22.544], [7.629, 7.571, 23.157], [3.916, 2.444, 21.374], [0.984, 2.459, 15.541], [0.623, 1.284, 18.712], [6.675, 4.794, 25.347], [5.799, 4.252, 17.399], [0.395, 7.494, 23.627], [5.523, 9.835, 24.313], [2.494, 2.043, 19.557], [6.44, 8.299, 21.365], [7.436, 2.659, 23.414], [6.06, 6.117, 22.52], [9.367, 2.172, 20.719], [3.667, 7.709, 22.031], [2.014, 2.456, 23.248], [4.541, 2.033, 18.951], [2.767, 0.528, 23.076], [6.088, 7.863, 24.484], [7.918, 2.173, 18.248], [6.948, 8.295, 14.753], [3.061, 7.3, 19.731], [6.408, 0.248, 22.696], [4.648, 4.08, 23.35], [3.704, 5.109, 20.694], [3.536, 6.524, 24.875], [2.946, 3.993, 22.333], [1.8, 0.676, 21.096], [3.341, 7.876, 17.74], [8.571, 9.25, 23.775], [9.915, 0.784, 23.219], [6.473, 1.749, 20.75], [8.927, 2.38, 25.453], [2.014, 3.734, 18.518], [1.863, 5.619, 22.841], [4.483, 1.27, 23.9], [1.949, 5.496, 19.553], [1.205, 5.078, 15.759], [8.205, 0.909, 24.334], [5.923, 1.854, 16.481], [10.197, 9.3, 22.519], [8.329, 4.036, 24.548], [1.874, 7.826, 16.135], [1.497, 3.475, 20.865], [9.111, 7.471, 21.689], [2.486, 7.652, 23.631], [1.481, 9.583, 23.38], [6.32, 2.953, 19.146], [2.303, 3.494, 16.543], [0.742, 6.863, 18.375], [5.815, 0.624, 12.061], [3.094, 8.621, 14.272], [8.965, 2.832, 14.067], [4.716, 0.323, 17.448], [5.859, 7.698, 11.695], [0.47, 3.908, 13.87], [9.1, 8.462, 14.606], [8.227, 2.196, 15.779], [2.798, 1.497, 17.299], [7.259, 10.13, 19.014], [7.37, 4.432, 12.994], [6.753, 3.643, 15.045], [7.399, 6.433, 16.037], [7.103, 6.724, 13.295], [7.092, 9.052, 16.675], [2.69, 5.901, 17.497], [1.073, 0.268, 16.736], [7.32, 0.554, 14.353], [0.292, 4.279, 11.807], [0.17, 5.88, 20.519], [8.806, 4.269, 16.6], [9.499, 7.575, 12.996]]}, "structure_after_r2SCAN": {"cell_angstrom": [10.5, 10.5, 31.0], "elements": "Si O O Si Si Si Si O O Si Si O Si O O O O O O Si O O Si O O O O Si O Si O Si O O O O O O Si O O O Si O Si O Si Si O Si O Si Si O O Si O O O O O O O Si O Si O O O O O O O O O O Hf O O O O O O Hf Hf O Hf Hf Hf Hf O Hf O O Hf Hf Hf O O O O O O Hf Hf O O O O O O O Hf O O Hf O O O O O Hf O Hf O O O O O O O Hf O Hf O Hf Hf O O O Hf O Hf Hf O O Ho O Ho Ho Ho O U O O Ho O O O O O Ho O O O O U", "tags": "11100111110010101000110110011010100010101011100001110010100110110111010111121121121111111211121121112122112111212211122121112212122112112111221111111111111111111111111", "positions_angstrom": [[7.902, 9.103, 17.907], [3.23, 10.498, 12.351], [3.749, 7.358, 12.262], [3.596, 3.694, 6.887], [5.059, 10.08, 8.707], [8.872, 5.737, 15.68], [2.414, 6.465, 12.245], [6.685, 4.97, 19.59], [9.399, 9.975, 20.526], [1.055, 6.588, 16.586], [6.963, 6.134, 8.474], [6.933, 4.547, 8.765], [10.073, 0.453, 11.592], [4.485, 0.013, 5.496], [2.956, 2.512, 13.137], [4.47, 0.942, 8.01], [1.335, 7.296, 13.147], [0.477, 1.61, 8.154], [4.698, 9.013, 7.559], [1.615, 8.083, 7.346], [5.232, 8.625, 13.903], [10.23, 5.752, 9.57], [4.222, 6.594, 6.84], [3.662, 4.024, 10.983], [7.936, 3.749, 11.072], [10.227, 4.294, 7.496], [6.672, 10.283, 8.873], [5.489, 3.465, 15.915], [1.984, 0.202, 14.439], [5.058, 1.201, 6.493], [9.239, 5.542, 14.09], [3.952, 9.093, 6.095], [10.162, 0.138, 10.022], [4.401, 7.62, 5.559], [2.312, 8.982, 6.136], [0.42, 6.954, 7.273], [9.354, 7.282, 11.164], [8.428, 6.353, 7.772], [4.266, 3.045, 9.859], [5.656, 6.439, 7.582], [10.32, 9.586, 12.393], [4.059, 3.789, 8.434], [4.384, 0.459, 11.282], [3.654, 1.595, 10.404], [7.267, 3.3, 9.708], [4.502, 2.638, 6.043], [7.608, 0.792, 7.974], [0.862, 3.185, 7.971], [8.03, 2.126, 8.846], [7.294, 0.328, 12.695], [5.258, 4.146, 12.939], [0.832, 4.939, 10.412], [9.959, 5.845, 8.012], [2.048, 3.235, 6.87], [8.555, 0.983, 11.897], [10.395, 0.1, 8.408], [6.678, 6.948, 9.865], [1.39, 3.783, 9.397], [3.802, 5.15, 6.238], [4.6, 9.685, 10.235], [4.019, 3.779, 15.437], [8.996, 0.065, 7.545], [2.672, 5.053, 13.116], [2.168, 1.078, 13.083], [0.916, 9.347, 8.146], [3.739, 3.897, 12.602], [5.81, 2.655, 10.031], [0.79, 1.394, 12.241], [6.688, 1.162, 6.658], [1.946, 6.094, 10.756], [2.917, 7.122, 7.754], [7.432, 9.196, 12.58], [4.051, 10.392, 21.507], [9.914, 6.764, 16.331], [9.506, 9.452, 18.007], [6.72, 0.356, 25.356], [4.919, 6.893, 20.689], [7.988, 7.598, 18.636], [8.65, 6.133, 23.716], [5.175, 7.059, 18.402], [9.425, 0.931, 16.287], [9.914, 4.093, 22.974], [2.225, 9.66, 18.299], [9.272, 0.998, 19.123], [9.958, 7.975, 19.625], [4.598, 9.579, 19.182], [6.724, 6.071, 17.937], [2.712, 9.386, 20.289], [0.123, 2.512, 21.976], [5.247, 5.933, 24.225], [0.959, 8.564, 20.846], [5.51, 2.406, 22.429], [4.07, 9.194, 16.204], [3.56, 9.524, 24.184], [5.952, 10.265, 20.573], [10.323, 6.051, 22.402], [7.586, 7.711, 23.009], [3.875, 2.587, 21.226], [1.026, 2.576, 15.454], [0.619, 1.425, 18.563], [6.632, 4.934, 25.199], [5.812, 4.328, 17.269], [0.352, 7.634, 23.479], [5.48, 9.975, 24.165], [2.486, 2.177, 19.442], [6.398, 8.445, 21.225], [7.394, 2.799, 23.266], [6.005, 6.256, 22.365], [9.339, 2.312, 20.542], [3.624, 7.862, 21.884], [1.972, 2.596, 23.1], [4.563, 2.116, 18.846], [2.724, 0.668, 22.928], [6.045, 8.004, 24.336], [7.896, 2.241, 18.052], [6.942, 8.288, 14.659], [3.03, 7.448, 19.58], [6.365, 0.388, 22.548], [4.606, 4.22, 23.202], [3.669, 5.263, 20.57], [3.493, 6.664, 24.727], [2.898, 4.138, 22.2], [1.746, 0.824, 20.961], [3.29, 8.0, 17.587], [8.528, 9.39, 23.627], [9.872, 0.924, 23.071], [6.468, 1.89, 20.628], [8.884, 2.52, 25.305], [2.04, 3.859, 18.416], [1.82, 5.759, 22.693], [4.44, 1.41, 23.752], [1.922, 5.636, 19.433], [1.168, 5.197, 15.635], [8.162, 1.049, 24.186], [5.852, 1.928, 16.318], [10.157, 9.443, 22.383], [8.286, 4.176, 24.4], [1.845, 7.916, 15.972], [1.456, 3.619, 20.732], [9.072, 7.616, 21.548], [2.443, 7.792, 23.483], [1.438, 9.723, 23.232], [6.326, 3.051, 19.014], [2.321, 3.664, 16.446], [0.769, 7.05, 18.251], [5.806, 0.686, 12.038], [3.074, 8.727, 14.156], [8.982, 2.895, 14.004], [4.672, 0.424, 17.342], [5.844, 7.76, 11.627], [0.442, 4.019, 13.829], [9.084, 8.436, 14.536], [8.202, 2.258, 15.689], [2.836, 1.668, 17.176], [7.214, 10.254, 18.868], [7.382, 4.525, 12.924], [6.761, 3.713, 14.931], [7.372, 6.46, 15.899], [7.166, 6.782, 13.115], [7.052, 9.106, 16.549], [2.65, 5.996, 17.366], [1.128, 0.477, 16.584], [7.348, 0.676, 14.276], [0.262, 4.397, 11.789], [0.126, 6.022, 20.366], [8.83, 4.311, 16.452], [9.519, 7.724, 12.854]]}, "notes_on_the_results": {"known_limit": "Where our DFT code holds a lanthanide's 4f shell in the core, it uses pslibrary's PAW files with an added f projector. That projector was set by agreement with VASP, so a repeat in VASP isn't wholly independent. "}, "run_times": ["melt and quench of 2 cells with the learned potential PET-MAD, 64 runs (167 atoms): 2,405 to 5,706 s each on 4 vCPUs (AMD EPYC, Intel Xeon).", "r²SCAN relaxation in our DFT code, 128 runs (167 atoms): 357 to 2,439 s each on 16 vCPUs (AMD EPYC, Intel Xeon).", "HSE06 single point in our DFT code, 4 runs (167 atoms): 671 to 1,507 s each on 16 vCPUs (AMD EPYC, Intel Xeon)."]}